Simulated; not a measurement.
{"material": "amorphous SiO₂/largely crystalline HfO₂ with an oxide layer of 50% Nb and 50% Ta", "family": "dipole layers between amorphous silica and largely crystalline hafnia", "design": {"dopant": "Nb", "codopant": "Ta", "share": 50}, "added_cations_1e14_per_cm2": {"Nb": 3.63, "Ta": 3.63}, "method": "Learned potentials made this structure. NEP89 quenched the two films, and PET-MAD relaxed them, and then, with every mass set to 25 u, melted the middle of the stack at 5000 K, held it at 3200 K for 4.5 ps, cooled it to 1400 K in 9 ps and then to 100 K, and relaxed it. r²SCAN at 500 eV (PAW, Γ point, dipole correction) then relaxed it for up to 12 steps, towards 0.12 eV/Å. Atoms tagged 0 stayed where the potentials put them, and those tagged 2 moved as one body. The undoped stacks' and crystalline oxides' values were calculated beforehand in the DFT code, with the same PAW files. A threshold shift is the vacuum step of a blank, which is the same stack with a layer of HfO₂, less this stack's.", "check_against_measurements": "This method missed its check: for six elements, differences between mean shifts were 0.32 V off, where 0.25 was allowed and predicting no change gives 0.44. That supports a large change's direction, and not its size. The other quantities are unchecked. No measured shift was compared for Nb.", "limits": "There is no silicon channel, gate metal or fixed charge, and the layer was put at the interface by hand. The potentials have no explicit long-range electrostatics. PET-MAD's energies favour large dipoles more than r²SCAN's do, so it probably exaggerates differences between layers. The slab's free faces can set its gap. The melt's height is fixed by an assumed volume for each oxide, which the added thickness mostly repeats.", "note": "This is one small glass. Its step scatters from glass to glass by 0.6 to 1.2 V, depending on the layer, so only the mean of many is a prediction. A state's shares are as the DFT code divides it among the atoms, and another division would give other shares.", "zero_of_the_shifts": "The blank only adds HfO₂ to HfO₂, which should shift nothing, yet its vacuum step lies 0.26 ± 0.05 V from that of the stack with no layer, for an unknown cause. So the zero of these shifts is unsure by about that much, and those from the blank were mostly more negative than the measured ones. This layer's mean shift is negative from the blank and positive from the stack with no layer, so the calculation doesn't show which way it moves a threshold.", "threshold_shift_of_all_cells_V": {"mean": -0.201, "standard_error": 0.067, "cells": 128, "mean_from_the_stack_with_no_layer": 0.063}, "r2SCAN": {"vacuum_step_hafnia_less_silica_eV": -0.814, "slab_gap_eV": 3.33, "highest_filled_state_shares": {"Si": 0.0, "O": 0.96, "Hf": 0.02, "Ta": 0.0, "Nb": 0.01}, "lowest_empty_state_shares": {"Si": 0.01, "O": 0.31, "Hf": 0.01, "Ta": 0.02, "Nb": 0.65}, "threshold_shift_V": -1.278, "largest_force_left_eV_per_angstrom": 0.118, "dopants": {"Nb": {"effective_coordination_number": 4.28, "oxygen_bond_angstrom": 1.902, "share_of_its_oxygens_on_Si": 0.11, "share_of_its_oxygens_on_Hf": 0.67}, "Ta": {"effective_coordination_number": 5.01, "oxygen_bond_angstrom": 1.946, "share_of_its_oxygens_on_Si": 0.14, "share_of_its_oxygens_on_Hf": 0.67}}, "Si_O_Si_bridges": 45, "oxygens_on_one_Si": 6, "O_O_bonds": 0}, "structure_from_the_learned_potentials": {"cell_angstrom": [10.5, 10.5, 30.0], "elements": "Si O Si Si Si O O O O Si O O Si O O O O O Si O O Si O O Si Si O Si O Si O O O O Si O O Si O Si O O O Si Si O Si Si Si O Si O O O Si O O O O O O O O Si O O O O O Si O O O Hf Hf Hf Hf Hf Hf O Hf O Hf O O O O O Hf Hf O O O O Hf O O O Hf O O O O O Hf O O O O Hf Hf Hf Hf O O O O O O O O Hf O Hf O O O Hf O O O O Hf O O O O Hf O Hf O O Hf O O Ta O O O O O Ta O Ta Nb O O Nb O O O O Ta O Nb O O O O O Nb O", "tags": "1111011000111011111000110010011000100100011110010011110001100100001101111212212111112121222112222111121212112122121122111121122111221122222212221111111111111111111111111111", "positions_angstrom": [[8.516, 8.712, 12.259], [8.715, 10.38, 12.387], [5.887, 7.637, 11.734], [2.34, 7.426, 9.673], [8.864, 7.868, 6.497], [10.332, 1.899, 11.833], [1.696, 6.378, 10.754], [5.533, 2.681, 6.834], [7.373, 4.471, 6.194], [2.384, 2.802, 9.05], [3.105, 10.489, 12.562], [9.267, 3.845, 10.463], [4.984, 4.917, 11.899], [10.433, 10.126, 8.725], [4.691, 10.078, 10.508], [8.674, 1.09, 9.943], [8.815, 8.27, 10.696], [3.315, 1.768, 9.873], [7.857, 7.486, 9.58], [9.747, 3.645, 5.546], [7.304, 3.575, 8.638], [9.928, 2.061, 5.926], [5.948, 6.133, 12.332], [10.38, 6.737, 15.582], [4.35, 5.27, 8.954], [6.373, 3.944, 7.345], [2.453, 8.814, 10.512], [0.784, 9.171, 7.713], [3.167, 4.187, 8.835], [1.887, 5.536, 12.147], [1.035, 4.174, 11.986], [6.188, 0.344, 5.816], [8.029, 0.079, 7.661], [1.421, 7.861, 8.399], [0.163, 3.269, 11.036], [2.064, 2.247, 7.587], [4.922, 0.519, 8.168], [6.11, 2.11, 12.112], [10.311, 8.581, 6.576], [8.949, 4.845, 6.327], [3.718, 6.763, 9.034], [1.262, 6.124, 13.505], [6.929, 8.568, 12.514], [8.535, 4.509, 9.193], [4.71, 0.957, 9.717], [1.906, 10.106, 7.03], [2.13, 1.106, 6.453], [8.908, 1.248, 11.513], [5.07, 1.144, 6.668], [5.334, 5.141, 7.686], [3.603, 9.411, 11.476], [4.381, 8.123, 12.075], [5.819, 1.822, 10.536], [8.042, 5.907, 9.784], [7.746, 10.481, 6.055], [3.649, 1.097, 5.87], [9.071, 6.394, 5.822], [5.136, 4.857, 10.29], [5.5, 3.532, 12.531], [9.815, 1.931, 7.555], [0.899, 1.515, 5.455], [7.133, 2.464, 15.13], [9.45, 4.824, 7.884], [9.256, 0.728, 8.494], [8.181, 7.773, 7.982], [7.981, 8.925, 5.616], [3.45, 5.167, 12.327], [3.684, 1.434, 19.271], [8.751, 1.072, 5.338], [0.732, 5.505, 14.946], [6.336, 7.736, 10.141], [0.966, 2.925, 9.713], [5.279, 9.047, 20.917], [7.074, 9.177, 24.233], [5.336, 7.649, 19.392], [8.824, 6.593, 23.134], [5.322, 1.342, 23.131], [3.494, 5.0, 20.449], [5.322, 6.591, 23.135], [9.998, 9.507, 16.19], [7.04, 4.932, 20.483], [8.888, 9.104, 20.8], [1.844, 2.42, 19.161], [1.847, 3.788, 20.766], [1.821, 10.472, 24.602], [3.707, 2.438, 14.94], [0.077, 5.185, 22.655], [1.717, 6.3, 20.983], [0.073, 9.18, 24.234], [1.822, 6.592, 23.138], [0.07, 10.434, 22.65], [1.969, 9.039, 20.456], [1.776, 1.046, 20.943], [3.571, 10.429, 22.647], [0.073, 3.928, 24.236], [7.074, 2.455, 22.844], [1.82, 2.778, 24.659], [2.011, 4.941, 15.743], [8.823, 7.625, 19.248], [2.063, 10.218, 17.275], [8.687, 6.306, 20.898], [8.824, 8.029, 24.661], [5.052, 5.105, 16.298], [5.322, 10.47, 24.604], [7.074, 10.124, 20.583], [0.074, 7.71, 22.843], [7.772, 2.169, 12.246], [7.155, 1.02, 19.03], [8.821, 10.471, 24.608], [3.621, 10.339, 20.554], [8.824, 1.342, 23.133], [3.573, 9.178, 24.232], [0.16, 10.138, 20.459], [1.823, 8.032, 24.662], [5.22, 3.776, 20.338], [7.077, 8.712, 19.157], [7.075, 10.428, 22.648], [3.572, 7.704, 22.846], [7.228, 7.005, 15.141], [1.744, 2.361, 17.109], [3.066, 4.049, 18.589], [3.437, 3.775, 16.534], [0.072, 2.462, 22.841], [0.406, 0.805, 16.568], [7.29, 3.434, 19.0], [7.074, 7.704, 22.844], [8.82, 5.22, 24.605], [1.607, 7.432, 19.182], [8.916, 1.146, 20.911], [5.397, 6.25, 21.01], [5.323, 2.778, 24.658], [3.569, 5.177, 22.652], [0.073, 4.893, 20.582], [7.855, 4.727, 16.595], [7.07, 5.178, 22.65], [3.572, 2.455, 22.844], [5.321, 5.219, 24.608], [3.571, 3.926, 24.235], [8.824, 2.779, 24.661], [1.82, 1.344, 23.13], [1.582, 0.668, 14.862], [5.323, 8.029, 24.658], [7.073, 3.926, 24.233], [1.823, 5.221, 24.614], [5.065, 2.59, 17.455], [3.31, 0.731, 14.345], [9.219, 2.254, 17.254], [8.362, 7.479, 17.254], [7.593, 9.797, 15.164], [4.078, 9.871, 15.384], [9.3, 8.127, 13.505], [8.887, 2.363, 19.378], [6.792, 6.133, 18.823], [9.013, 8.054, 15.525], [3.413, 9.016, 17.026], [9.408, 1.408, 14.861], [0.001, 8.718, 18.944], [8.7, 3.342, 15.805], [0.058, 0.944, 18.865], [10.475, 3.439, 19.123], [5.26, 7.689, 17.228], [4.097, 9.316, 18.772], [6.478, 6.28, 16.671], [8.794, 3.748, 20.836], [5.565, 2.238, 19.132], [5.823, 0.976, 13.237], [2.298, 7.592, 17.215], [3.544, 6.624, 19.276], [5.436, 1.074, 20.981], [0.001, 6.191, 19.033], [7.698, 0.83, 14.292], [10.099, 4.271, 14.86]]}, "structure_after_r2SCAN": {"cell_angstrom": [10.5, 10.5, 30.0], "elements": "Si O Si Si Si O O O O Si O O Si O O O O O Si O O Si O O Si Si O Si O Si O O O O Si O O Si O Si O O O Si Si O Si Si Si O Si O O O Si O O O O O O O O Si O O O O O Si O O O Hf Hf Hf Hf Hf Hf O Hf O Hf O O O O O Hf Hf O O O O Hf O O O Hf O O O O O Hf O O O O Hf Hf Hf Hf O O O O O O O O Hf O Hf O O O Hf O O O O Hf O O O O Hf O Hf O O Hf O O Ta O O O O O Ta O Ta Nb O O Nb O O O O Ta O Nb O O O O O Nb O", "tags": "1111011000111011111000110010011000100100011110010011110001100100001101111212212111112121222112222111121212112122121122111121122111221122222212221111111111111111111111111111", "positions_angstrom": [[8.537, 8.733, 12.204], [8.721, 10.393, 12.337], [5.904, 7.664, 11.717], [2.349, 7.432, 9.656], [8.864, 7.868, 6.497], [10.34, 1.921, 11.82], [1.691, 6.39, 10.724], [5.533, 2.681, 6.834], [7.373, 4.471, 6.194], [2.384, 2.802, 9.05], [3.103, 10.537, 12.454], [9.286, 3.884, 10.464], [5.013, 4.947, 11.875], [10.433, 10.126, 8.725], [4.739, 10.083, 10.483], [8.678, 1.122, 9.929], [8.82, 8.279, 10.647], [3.316, 1.762, 9.867], [7.847, 7.487, 9.565], [9.747, 3.645, 5.546], [7.304, 3.575, 8.638], [9.928, 2.061, 5.926], [5.976, 6.16, 12.309], [10.414, 6.75, 15.516], [4.35, 5.27, 8.954], [6.373, 3.944, 7.345], [2.489, 8.827, 10.468], [0.784, 9.171, 7.713], [3.167, 4.187, 8.835], [1.912, 5.554, 12.111], [1.095, 4.171, 11.957], [6.188, 0.344, 5.816], [8.029, 0.079, 7.661], [1.421, 7.861, 8.399], [0.177, 3.289, 11.028], [2.064, 2.247, 7.587], [4.922, 0.519, 8.168], [6.121, 2.139, 12.068], [10.311, 8.581, 6.576], [8.949, 4.845, 6.327], [3.718, 6.763, 9.034], [1.29, 6.165, 13.449], [6.952, 8.602, 12.475], [8.53, 4.516, 9.191], [4.722, 0.969, 9.708], [1.906, 10.106, 7.03], [2.13, 1.106, 6.453], [8.921, 1.269, 11.497], [5.07, 1.144, 6.668], [5.334, 5.141, 7.686], [3.632, 9.426, 11.431], [4.398, 8.147, 12.058], [5.827, 1.858, 10.495], [8.015, 5.908, 9.773], [7.746, 10.481, 6.055], [3.649, 1.097, 5.87], [9.071, 6.394, 5.822], [5.165, 4.869, 10.27], [5.527, 3.562, 12.497], [9.815, 1.931, 7.555], [0.899, 1.515, 5.455], [7.14, 2.494, 15.055], [9.45, 4.824, 7.884], [9.256, 0.728, 8.494], [8.181, 7.773, 7.982], [7.981, 8.925, 5.616], [3.478, 5.207, 12.28], [3.73, 1.462, 19.127], [8.751, 1.072, 5.338], [0.766, 5.523, 14.88], [6.329, 7.748, 10.118], [0.963, 2.928, 9.701], [5.321, 9.079, 20.757], [7.126, 9.201, 24.064], [5.384, 7.685, 19.236], [8.876, 6.617, 22.965], [5.374, 1.365, 22.962], [3.552, 5.039, 20.293], [5.374, 6.614, 22.966], [10.045, 9.551, 16.043], [7.086, 4.96, 20.32], [8.94, 9.135, 20.646], [1.9, 2.458, 19.034], [1.908, 3.826, 20.624], [1.873, 10.496, 24.433], [3.725, 2.512, 14.778], [0.129, 5.208, 22.486], [1.769, 6.339, 20.813], [0.125, 9.204, 24.064], [1.874, 6.615, 22.969], [0.122, 10.458, 22.48], [2.019, 9.075, 20.304], [1.816, 1.079, 20.778], [3.623, 10.453, 22.478], [0.125, 3.952, 24.066], [7.126, 2.478, 22.674], [1.872, 2.802, 24.49], [2.058, 4.978, 15.66], [8.888, 7.668, 19.114], [2.117, 10.238, 17.144], [8.739, 6.331, 20.731], [8.876, 8.053, 24.492], [5.103, 5.136, 16.179], [5.374, 10.494, 24.435], [7.121, 10.161, 20.414], [0.126, 7.734, 22.674], [7.779, 2.193, 12.204], [7.193, 1.057, 18.861], [8.873, 10.494, 24.439], [3.666, 10.364, 20.392], [8.876, 1.366, 22.964], [3.625, 9.201, 24.063], [0.212, 10.172, 20.301], [1.875, 8.055, 24.493], [5.276, 3.806, 20.185], [7.126, 8.737, 19.014], [7.127, 10.451, 22.479], [3.624, 7.728, 22.677], [7.273, 7.046, 15.002], [1.816, 2.387, 16.979], [3.148, 4.071, 18.456], [3.491, 3.798, 16.406], [0.124, 2.486, 22.672], [0.481, 0.825, 16.457], [7.335, 3.47, 18.842], [7.126, 7.728, 22.675], [8.872, 5.244, 24.436], [1.666, 7.479, 19.016], [8.962, 1.171, 20.74], [5.455, 6.282, 20.844], [5.375, 2.802, 24.489], [3.621, 5.201, 22.483], [0.13, 4.93, 20.416], [7.906, 4.768, 16.439], [7.122, 5.202, 22.481], [3.624, 2.479, 22.675], [5.373, 5.243, 24.438], [3.623, 3.95, 24.066], [8.876, 2.802, 24.492], [1.872, 1.367, 22.961], [1.614, 0.705, 14.738], [5.375, 8.053, 24.489], [7.125, 3.95, 24.064], [1.875, 5.245, 24.445], [5.112, 2.572, 17.288], [3.342, 0.793, 14.221], [9.256, 2.295, 17.127], [8.396, 7.513, 17.13], [7.614, 9.815, 15.11], [4.125, 9.951, 15.252], [9.356, 8.133, 13.415], [8.935, 2.408, 19.227], [6.817, 6.152, 18.653], [9.065, 8.082, 15.423], [3.481, 9.041, 16.87], [9.406, 1.443, 14.713], [0.056, 8.761, 18.789], [8.737, 3.369, 15.679], [0.115, 0.979, 18.708], [10.538, 3.473, 18.98], [5.302, 7.735, 17.069], [4.144, 9.352, 18.614], [6.522, 6.319, 16.532], [8.847, 3.777, 20.68], [5.604, 2.268, 18.974], [5.811, 0.993, 13.162], [2.357, 7.626, 17.05], [3.598, 6.662, 19.126], [5.491, 1.104, 20.804], [0.066, 6.234, 18.873], [7.693, 0.849, 14.238], [10.164, 4.279, 14.744]]}, "run_times": ["melt and quench of 2 cells with the learned potential PET-MAD, 64 runs (172 atoms): 2,566 to 5,999 s each on 4 vCPUs (AMD EPYC, Intel Xeon).", "r²SCAN relaxation, 128 runs (172 atoms): 135 to 1,030 s each on 16 vCPUs (AMD EPYC, Intel Xeon).", "HSE06 single point, 4 runs (172 atoms): 442 to 1,088 s each on 16 vCPUs (AMD EPYC, Intel Xeon)."]}